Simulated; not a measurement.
{"step": "C2H2* + O* → CHC* + OH*", "face": "Cu(111)", "about": "Part of a network of reactions for the thermal atomic layer deposition of Cu on itself. The slab was cut from the crystal at rev-vdW-DF2's lattice (a = 3.608 Å), and is 6.2 Å thick, with its lowest 50% of atoms held. In rev-vdW-DF2's tests of this slab with Cl, CO and an adatom, a finer k-mesh than the energies' moved an energy of adsorption by up to 0.02 eV (1.4%), a wider cell (where the site was the same) by 0.03 eV (2.2%), and more held layers by 0.04 eV (3.0%), where the percentages are of those energies' mean size.", "method": "Plane-wave PAW DFT in our DFT code. rev-vdW-DF2 made the structures and vibrations, from starts that learned potentials proposed, and r²SCAN+rVV10, optB88-vdW and RPBE are single points on those structures. optB88-vdW is close kin to rev-vdW-DF2, so their agreement shows little, and RPBE has no dispersion, so it binds large fragments too weakly. A star marks what is adsorbed. Each fragment is alone in its cell on a clean face, where a film that grows is crowded and rough. Energies are electronic, with no zero-point energy unless they say so. The slab is Cu64, with its lowest 32 atoms held, in a cell of 0.90 nm² by 22.5 Å, with a dipole correction. Its k-mesh is 2×2 shifted for structures and 4×4 shifted for energies, which are extrapolated from a Gaussian smearing of 0.2 eV. Each energy had a search for lower electronic states. rev-vdW-DF2's also tested for a magnet, and the other methods have spin only where it found one. Wavenumbers are with the slab held still, so by the reduced mass the stretch of a bond to one of its atoms is too low, by up to about half where that atom is much the lighter. Reactants and products are each at their lowest found, and apart, from runs that aren't among those timed here. Atoms count as bonded within 1.22 times the sum of their covalent radii plus 0.1 Å, and hollows of different stacking aren't told apart.", "search": "The learned potential PET-MAD began 18 scans and 40 guesses with the bonds half made, and refined the lowest, which it also tried at 24 other places. Another learned potential climbed from 32 copies of the lowest tops. DFT tried 4 of the lowest paths, and a lower one may exist. Moves between sites and conformers are taken to be faster than the step. One calculator jumped between all these structures, which is the likely cause of any warning on its trajectory's energy.", "known_errors": ["Against 15 barriers of small molecules on Ru, Rh, Ir and NiAl, derived from measurements (three are those of functionals that match molecular beams, one of them RPBE), the mean absolute error was 0.41 eV (46% of the mean size) in rev-vdW-DF2, 0.50 (55%) in r²SCAN+rVV10, 0.35 (39%) in optB88-vdW and 0.16 (18%) in RPBE. On average rev-vdW-DF2 put the 7 from the gas 0.56 eV (77%) too low, the 5 splittings on the surface 0.29 eV (31%) too low and the 3 recombinations 0.28 eV (22%) too high. In rev-vdW-DF2, 29 differences between them of over 0.2 eV (0.87 on average) were 58% off, and 86% had the right sign. So rev-vdW-DF2 missed our pass mark (0.2 eV and 25%, with differences under 50% off and 85% right in sign). RPBE met it. Trends between faces are barely tested. No measured case had a halogen, a precursor or a large ligand, or was on Mo or a silicide.", "A random 162 steps were searched again on PET-MAD alone, about three times as hard and from another seed. In rev-vdW-DF2 its top was over 0.1 eV lower (about 14% of a typical barrier) in 24, and that much higher in 11. Only 10 of the lower ones were converged saddles that lead to the products, and those were at most 0.5 eV lower.", "As a test of the program alone, VASP made r²SCAN+rVV10 single points on the same structures for 1099 steps of smaller fragments without spin. Its barriers differed from our DFT code's by a mean 0.004 eV (0.6% of their mean size), and by at most 0.03."], "outcome": "The top is a saddle that was converged on DFT's forces, with a negative curvature along its mode. DFT relaxations from its two sides gave the structures before and after it. Those could stop at 0.05 eV/Å, so either may be a shelf and no true minimum.", "top_above_the_reactants_eV": {"rev-vdW-DF2": 1.14, "r²SCAN+rVV10": 1.25, "optB88-vdW": 1.17, "RPBE": 1.14, "range": "0.11 eV, 9% of their mean size (0.11 eV without RPBE)"}, "reaction_energy_eV": {"rev-vdW-DF2": 0.07, "r²SCAN+rVV10": 0.02, "optB88-vdW": 0.07, "RPBE": 0.11, "range": "0.09 eV, of values near zero (0.05 eV without RPBE)", "signs": "too near zero to tell"}, "rates": {"about": "By transition-state theory, at kT/h over the highest in free energy of the top and the two sides, with no tunnelling, diffusion or count of equivalent paths. Where two fragments meet, a constant is per site, and is to be multiplied by both coverages. The adsorbate's atoms vibrate harmonically on a rigid slab, with imaginary modes and those under 50 cm⁻¹ raised to that, which understates the entropy of what is loosely bound.", "°C": [200, 300, 400], "forward": {"rev-vdW-DF2_zero_point_change_to_the_top_eV": -0.16, "rev-vdW-DF2_prefactor_over_the_top_at_300_°C_per_s": "2.3e+13", "log10_rate_constant_per_s": {"rev-vdW-DF2": [2.8, 4.7, 6.1], "r²SCAN+rVV10": [1.7, 3.8, 5.3], "optB88-vdW": [2.5, 4.5, 5.9], "RPBE": [2.8, 4.7, 6.1], "range": [1.1, 0.9, 0.8], "range_without_RPBE": [1.1, 0.9, 0.8]}}, "backward": {"rev-vdW-DF2_zero_point_change_to_the_top_eV": -0.12, "rev-vdW-DF2_prefactor_over_the_top_at_300_°C_per_s": "4.7e+12", "log10_rate_constant_per_s": {"rev-vdW-DF2": [2.6, 4.4, 5.6], "r²SCAN+rVV10": [1.0, 3.0, 4.4], "optB88-vdW": [2.3, 4.1, 5.4], "RPBE": [3.0, 4.7, 5.9], "range": [2.0, 1.7, 1.5], "range_without_RPBE": [1.6, 1.4, 1.2]}}}, "in_rev-vdW-DF2": {"apart": {"C2H2*": "C to 3 Cu (×2)", "O*": "O to 3 Cu", "CHC*": "C to 3 Cu (×2)", "OH*": "O to 3 Cu"}, "along_the_path": {"before": {"eV_against_the_top_on_the_structures_mesh": -0.83, "parting_C1–H2_Å": 1.1, "forming_H2–O5_Å": 2.71, "bonded": "C to 3 Cu (×2); O to 3 Cu"}, "top": {"eV_against_the_top_on_the_structures_mesh": 0.0, "parting_C1–H2_Å": 1.32, "forming_H2–O5_Å": 1.34, "bonded": "C to 3 Cu (×2); O to 3 Cu"}, "after": {"eV_against_the_top_on_the_structures_mesh": -0.98, "parting_C1–H2_Å": 3.9, "forming_H2–O5_Å": 0.97, "bonded": "C to 3 Cu (×2); O to 3 Cu"}}, "at_the_top": {"bonds_to_the_slab_Å": {"C1–Cu(s)": [2.09, 2.11, 2.14], "C3–Cu(s)": [2.12, 2.14, 2.19], "O5–Cu(s)": [1.91, 1.94, 2.2]}, "own_bonds_Å": {"C1–H2": 1.32, "C1–C3": 1.32, "C3–H4": 1.09}, "bader_charge_e": -1.31, "bader_charges_e": {"C1": -0.48, "H2": 0.42, "C3": -0.36, "H4": 0.12, "O5": -1.01}, "work_function_eV": {"clean": 5.02, "with_it": 4.91}, "d_band_centre_of_the_bonded_atoms_when_clean_eV": -2.44, "largest_move_of_a_slab_atom_Å": 0.17, "wavenumbers_cm-1": "1471i 144 219 251 291 318 398 399 521 695 825 1095 1291 1519 3060", "structure_Å": "C1 0.00 0.00 1.45; H2 -0.66 1.09 1.76; C3 1.11 -0.71 1.58; H4 1.70 -0.98 2.47; O5 -1.21 2.24 1.36; Cu(s) -0.08 -1.66 0.10; Cu(s) -1.35 0.55 -0.04; Cu(s) 1.35 0.70 -0.01; Cu(s) 2.47 -1.56 0.09; Cu(s) -2.62 2.84 0.16; Cu(s) 0.02 2.94 0.06"}}, "run_times": ["a search for a fragment's poses with the learned potential PET-MAD (68 atoms): 121 s on 16 vCPUs (AMD EPYC).", "a search for a step's saddles with the learned potential PET-MAD (69 atoms): 542 s on 16 vCPUs (Intel Xeon).", "rev-vdW-DF2 search for a saddle and its ends in our DFT code, with the learned potential PET-MAD choosing the steps, 2 runs (69 atoms): 1,663 to 1,689 s each on 16 vCPUs (Intel Xeon).", "rev-vdW-DF2 relaxation of a slab in our DFT code (64 atoms): 33 s on 16 vCPUs (AMD EPYC).", "rev-vdW-DF2 single point on a slab in our DFT code, with a search for lower electronic states, 3 runs (64 to 69 atoms): 61 to 339 s each on 16 vCPUs (AMD EPYC, Intel Xeon).", "r²SCAN+rVV10 single point on a slab in our DFT code, with a search for lower electronic states, 2 runs (64 to 69 atoms): 156 to 175 s each on 16 vCPUs (AMD EPYC).", "optB88-vdW single point on a slab in our DFT code, with a search for lower electronic states, 2 runs (64 to 69 atoms): 51 to 100 s each on 16 vCPUs (AMD EPYC, Intel Xeon).", "RPBE single point on a slab in our DFT code, with a search for lower electronic states, 2 runs (64 to 69 atoms): 41 to 42 s each on 16 vCPUs (AMD EPYC).", "searches for saddles and their ends with a learned potential, and not DFT (69 atoms): 16 s on one shared H100.", "rev-vdW-DF2 force constants of an adsorbate by finite differences in our DFT code (69 atoms): 423 s on 16 vCPUs (AMD EPYC)."]}